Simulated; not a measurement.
{"formula": "NaUO2Cl2", "space_group": "Amm2", "property": "relaxed structure and formation energy", "method": {"name": "r²SCAN+U (U = 1 eV on uranium)", "program": "dft", "known_error": "On oxides and halides of Ce and uranium in our tests, it missed measured formation enthalpies by 0.04 eV per atom on average."}, "notes": ["A learned potential took the relaxation's first steps, and DFT finished it. No distortion of lower symmetry was looked for, except any that an order of spins or orbitals brings, so the crystal may be unstable against one.", "The values with spin–orbit coupling rest on a further run, with no atom moved and the spins started along c. All the others leave it out.", "The hull is built from a list of measured and predicted phases of these elements, in the same method. Most of those were relaxed by a learned potential and then loosely by DFT, which in a few left the potential's cell as it was.", "The energies of the metals with a U, and of O₂, F₂ and Cl₂, each have a shift that is fitted to measured formation enthalpies.", "A label such as O1 counts that element's sites, in the structure's order.", "The formation energy is relative to bcc Na, uranium's fitted energy, O₂'s fitted energy and Cl₂'s fitted energy.", "Our list of phases has no other structure of this formula, so none was compared.", "The moments on uranium are the spins alone, without the orbital moment, which opposes the spin and is usually as large or larger. The real moments on uranium, and their order, may be quite different, or they may vanish.", "Uranium has no stable isotope, so this crystal is radioactive.", "Its gap is called direct or indirect in the zone of the magnetic cell, which is twice as large as the crystal's primitive cell and folds its bands.", "The formation energy isn't corrected for spin–orbit coupling.", "In our tests on UO₂, CeO₂ and CeF₃, the gap in r²SCAN+U was about 1 to 3 eV too narrow (against the measured gaps in Chen and Kaltsoyannis, J. Phys. Chem. C 126, 11426, 2022; Lukens et al., Chemical Science, 2023; and Itoh et al., Journal of Luminescence, 2009).", "With spin–orbit coupling a gap in r²SCAN+U is usually too narrow, so it needn't be nearer the real one than the gap without.", "r²SCAN+U can choose the wrong magnetic order, or give one to a crystal that really has none."], "caution": "Some of these results are doubtful; see the notes after them.", "structure": {"cell": {"a": 4.118, "b": 4.137, "c": 16.742}, "sites": [["Na", "2a", 0, 0, 0], ["U", "2b", 0.5, 0, 0.2736], ["O", "2a", 0, 0, 0.2774], ["O", "2b", 0.5, 0, 0.7781], ["Cl", "2b", 0.5, 0, 0.1126], ["Cl", "2b", 0.5, 0, 0.4389]], "relaxed_in": "r²SCAN+U (U = 1 eV on uranium)", "before_relaxation": {"source": "a calculated one, made by putting other elements into a structure from the Materials Project or the Crystallography Open Database and relaxing it with the learned potential PET-OMat", "space_group": "Amm2", "cell": {"a": 4.138, "b": 4.159, "c": 16.836}, "sites": [["Na", "2a", 0, 0, 0], ["U", "2b", 0.5, 0, 0.2724], ["O", "2a", 0, 0, 0.276], ["O", "2b", 0.5, 0, 0.7759], ["Cl", "2b", 0.5, 0, 0.112], ["Cl", "2b", 0.5, 0, 0.4372]]}}, "values": {"formation_energy_eV_per_atom": -2.677, "energy_above_hull_meV_per_atom": 32, "band_gap_eV": 2.27, "gap_is_direct": true, "least_direct_gap_eV": 2.27, "density_g_per_cm3": 4.24, "volume_Å3_per_atom": 23.77, "magnetic_order": "antiferromagnetic", "kind_of_order_is_decided_in_this_method": true, "net_moment_μB_per_formula_unit": 0.0, "band_gap_with_spin_orbit_eV": 1.95, "dimensions_of_bonding": 3, "is_polar": true, "nearest_neighbours_Å": {"U–O": 2.06, "U–Cl": 2.7, "Na–Cl": 2.79}, "neighbours": {"Na": "6 Cl (2 at 2.79 and 4 at 3.09 Å) [NaCl₆ trigonal prism]", "U": "4 O (2 at 2.06 and 2 at 2.07 Å) and 2 Cl at 2.70 and 2.77 Å [UO₄Cl₂ octahedron, uneven bonds]", "O1": "2 U at 2.06 Å (176° apart)", "O2": "2 U at 2.07 Å (176° apart)", "Cl1": "1 U at 2.70 Å and 2 Na at 2.79 Å", "Cl2": "1 U at 2.77 Å and 4 Na at 3.09 Å"}, "lowest_mixture_of_other_formulas": [{"formula": "UO2Cl", "space_group": "Cmcm", "share_of_atoms": 0.667, "formation_energy_eV_per_atom": -3.021, "structure_is_by_analogy": true}, {"formula": "NaCl", "space_group": "Fm-3m", "share_of_atoms": 0.333, "formation_energy_eV_per_atom": -2.086, "structure_is_from": "the Materials Project"}], "energy_above_that_mixture_meV_per_atom": 32}, "notes_on_the_results": {"notes": ["Through its 6 Cl, Na shares faces with 2 Na, edges with 2 Na, and corners with 4 Na (Na–Cl–Na 141°) and 6 U. Through its 4 O and 2 Cl, U shares corners with 6 Na and 4 U (U–O–U 176°).", "Occupations of the f shells' natural orbitals, out of 1 for each spin, with U = 1 eV on uranium: U, majority 1.00, 0.28 × 2, 0.14, 0.10, 0.07 × 2 and minority 0.20 × 2, 0.11, 0.09, 0.07, 0.06, 0.00. These 5f orbitals are found without spin–orbit coupling, which would mix them, so the real states are combinations of them.", "The electrons with a U may settle in several states, and this is the lowest that a search found in this cell."]}, "run_times": {"relaxation_and_ground_state": ["r²SCAN+U single point, 16 runs: from 18 s (6 atoms, 64 k-points, light settings) to 98 s (6 atoms, 384 k-points, spin-polarised) on 4 vCPUs (Intel Xeon), summing to 9.6 min.", "r²SCAN+U single point (12 atoms, 192 k-points, spin-polarised): 34 s on 16 vCPUs (AMD EPYC).", "r²SCAN+U search for the lowest filling of the orbitals, 2 runs (spin-polarised, light settings): 13 s (6 atoms, 20 k-points) and 16 s (12 atoms, 12 k-points) on 4 vCPUs (Intel Xeon).", "r²SCAN+U relaxation (6 atoms, 64 k-points, spin-polarised, 6 steps): 89 s on 4 vCPUs (Intel Xeon).", "r²SCAN+U single point with band energies, 3 runs (12 atoms, 192 k-points, spin-polarised): from 34 s (bands at 30 k-points) to 56 s (bands at 22 k-points) on 16 vCPUs, summing to 2.2 min.", "r²SCAN+U single point with band energies (12 atoms, 24 k-points, bands at 9 k-points, spin-polarised): 71 s on 4 vCPUs (Intel Xeon).", "r²SCAN+U+SOC single point with band energies, 2 runs (12 atoms, 24 k-points): 27 s (bands at 9 k-points) and 4.8 min (with a search for the band edges over many further k-points) on 16 vCPUs.", "Together these used 3.0 vCPU-hours."]}}